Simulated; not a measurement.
{"formula": "Ba2SnTe2Se2", "space_group": "P2_1/m", "property": "spin–orbit splittings at the band edges", "method": {"name": "r²SCAN with spin–orbit coupling", "program": "dft", "known_error": "In our tests on 11 semiconductors with no atom heavier than tellurium, r²SCAN's split-off energies were typically 5% under the measured ones (in Carrier and Wei, arXiv:cond-mat/0403409), while its gaps are usually too narrow, and its spin splittings have had only one test against measurement (Sakano et al., arXiv:1205.3005)."}, "notes": ["The bands, and so the gap, were made self-consistent with spin–orbit coupling, with no atom moved.", "The crystal has an inversion, which with time reversal keeps every level twofold, so no band's spins are split.", "Coordinates of k are in the reciprocal axes of the conventional cell.", "The remaining notes are on the crystal's structure and ground state.", "Without spin–orbit coupling, a narrow gap in r²SCAN+rVV10 of a compound of Sb, Te, Hg or Tl can be too wide as well as too narrow.", "With spin–orbit coupling a gap in r²SCAN+rVV10 is usually too narrow, so it needn't be nearer the real one than the gap without."], "caution": "Some of these results are doubtful; see the notes after them.", "structure": {"cell": {"a": 7.681, "b": 7.309, "c": 9.209, "beta": 107.44}, "sites": [["Ba", "2e", 0.2125, 0.25, 0.0498], ["Ba", "2e", 0.226, 0.25, 0.5604], ["Sn", "2e", 0.7702, 0.25, 0.6898], ["Te", "2e", 0.5894, 0.25, 0.3868], ["Te", "2e", 0.6021, 0.25, 0.9112], ["Se", "4f", 0.0012, 0.0105, 0.2528]], "relaxed_in": "r²SCAN+rVV10", "starting_structure": "a guess, made by putting other elements into another crystal's structure, and relaxing or resizing it with learned potentials"}, "values": {"r²SCAN_gap_without_the_coupling_eV": 1.06, "r²SCAN_gap_with_the_coupling_eV": 0.96, "valence_top_at": "Γ", "conduction_bottom_at": "zone-boundary point k = (0.5, 0, 0)", "valence_spin_splitting_meV": 0, "valence_spin_splitting_coefficient_α_eV_Å": 0, "conduction_spin_splitting_meV": 0, "conduction_spin_splitting_coefficient_α_eV_Å": 0}, "ground_state": {"method": "r²SCAN+rVV10", "program": "dft", "energy_above_hull_meV_per_atom": 0, "magnetic_order": "none"}, "notes_on_the_results": {"notes": ["Without the coupling, the valence edge at Γ has three levels within 616 meV. With it, the second pair of levels there lies 468 meV lower than the first, and the third 805 meV lower. The closest fit to one threefold level has a split-off energy of 409 meV. That doesn't count as a value, since levels so far apart may be unrelated, and fit by chance.", "Without the coupling, the conduction edge isn't a threefold level that lies clear of the other bands, so it gets no split-off energy."]}, "run_times": {"this_property": ["r²SCAN single point (14 atoms, 24 k-points): 18 s on 4 vCPUs (AMD EPYC).", "r²SCAN single point (14 atoms, 90 k-points): 14 s on 16 vCPUs (AMD EPYC).", "r²SCAN single point with band energies (14 atoms, 24 k-points, bands at 56 k-points): 17 s on 16 vCPUs (AMD EPYC).", "r²SCAN single point with band energies (14 atoms, 24 k-points, bands at 10 k-points): 22 s on 4 vCPUs (AMD EPYC).", "r²SCAN+SOC single point with band energies (14 atoms, 24 k-points, with a search for the band edges over many further k-points): 24 s on 16 vCPUs (AMD EPYC).", "Together these used 17 vCPU-minutes."]}}